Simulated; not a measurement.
{"formula": "ThTa4O12", "space_group": "I4/mmm", "property": "spin–orbit splittings at the band edges", "method": {"name": "r²SCAN with spin–orbit coupling", "program": "dft", "known_error": "In our tests on 11 semiconductors with no atom heavier than tellurium, r²SCAN's split-off energies were typically 5% under the measured ones (in Carrier and Wei, arXiv:cond-mat/0403409), while its gaps are usually too narrow, and its spin splittings have had only one test against measurement (Sakano et al., arXiv:1205.3005)."}, "notes": ["The bands, and so the gap, were made self-consistent with spin–orbit coupling, with no atom moved.", "The crystal has an inversion, which with time reversal keeps every level twofold, so no band's spins are split.", "Coordinates of k are in the reciprocal axes of the conventional cell.", "The remaining notes are on the crystal's structure and ground state.", "The gap in r²SCAN is typically 20 to 30% too narrow, by our tests."], "values": {"r²SCAN_gap_without_the_coupling_eV": 2.48, "r²SCAN_gap_with_the_coupling_eV": 2.48, "valence_top_at": "Γ", "conduction_bottom_at": "zone-boundary point k = (1, 0, 0)", "valence_spin_splitting_meV": 0, "valence_spin_splitting_coefficient_α_eV_Å": 0, "conduction_spin_splitting_meV": 0, "conduction_spin_splitting_coefficient_α_eV_Å": 0}, "structure": {"cell": {"a": 7.86, "c": 7.753}, "sites": [["Th", "2a", 0, 0, 0], ["Ta", "8f", 0.25, 0.25, 0.25], ["O", "8h", 0.2692, 0.2692, 0], ["O", "16n", 0, 0.2386, 0.2097]], "relaxed_in": "r²SCAN", "starting_structure": "a calculated one from the Alexandria database"}, "ground_state": {"method": "r²SCAN", "program": "dft", "energy_above_hull_meV_per_atom": 57, "magnetic_order": "none"}, "notes_on_the_results": {"notes": ["Without the coupling, neither edge is a threefold level that lies clear of the other bands, so no split-off energy is given."]}, "run_times": {"this_property": ["r²SCAN+SOC single point with band energies (17 atoms, 32 k-points, with a search for the band edges over many further k-points): 18 s on 16 vCPUs (Intel Xeon)."]}}